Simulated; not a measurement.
{"formula": "SrB2S4", "space_group": "P2_1/c", "property": "point defect", "of": {"defect": "interstitial B"}, "method": {"name": "DD-RSH-CAM supercell at one k-point, with the atoms held where r²SCAN left them after a search in PBEsol, and corrected for its size", "program": "VASP 6.6.1, with our DFT code for the band gap and the permittivities, and pydefect 0.10.1 for the correction", "known_error": "This sort of defect wasn't checked systematically, but donors' levels deeper than 0.1 eV were 0.4 eV from measured ones on average, and anion vacancies' 0.2 eV."}, "notes": ["Each charge's spin was chosen at a k-point that splits degenerate levels, and in PBEsol unless another came close there, so a higher one may be the true one. Only its likeliest places were calculated, so a lower one may have been missed. Only the nearest neighbours are listed, so longer bonds may be left out.", "The remaining notes are on the crystal's structure and ground state.", "The gap in r²SCAN is typically 20 to 30% too narrow, by our tests."], "caution": "Some of these results are doubtful; see the notes after them.", "structure": {"cell": {"a": 6.512, "b": 14.204, "c": 6.12, "beta": 109.98}, "sites": [["Sr", "4e", 0.1889, 0.1032, 0.3043], ["B", "4e", 0.2709, 0.7278, 0.8202], ["B", "4e", 0.4657, 0.5839, 0.5689], ["S", "4e", 0.0857, 0.7389, 0.0062], ["S", "4e", 0.2673, 0.0075, 0.8563], ["S", "4e", 0.3708, 0.5998, 0.8301], ["S", "4e", 0.4724, 0.1957, 0.0609]], "relaxed_in": "r²SCAN", "starting_structure": "a measured one from the Crystallography Open Database"}, "values": {"host_band_gap_eV": 4.49, "stable_charges": null, "transition_levels": [{"charges": "+3/+1", "above_valence_band_eV": 1.16, "below_conduction_band_eV": 3.33}, {"charges": "+1/-1", "above_valence_band_eV": null, "below_conduction_band_eV": null}, {"charges": "-1/-2", "above_valence_band_eV": 4.06, "below_conduction_band_eV": 0.43}, {"charges": "-2/-3", "above_valence_band_eV": 4.49, "below_conduction_band_eV": 0.0}]}, "ground_state": {"method": "r²SCAN", "program": "our DFT code", "energy_above_hull_meV_per_atom": 0, "magnetic_order": "none"}, "notes_on_the_results": {"notes": ["Charges from +3 to −3 were calculated, in a supercell of 84 atoms whose images lie 10.3 Å apart. There, at one mean-value k-point, away from Γ, VASP relaxed about 47 defect structures with PBEsol, and then, with r²SCAN, the best at each charge that the defect held. A relaxation stops, often at its first step in the second functional, once it is predicted to gain under 4 meV more in the first or 8 meV in the second, and that gain is counted. One that runs out of steps may have up to 50 meV left. The size correction (after Kumagai and Oba) uses a static permittivity of 8.4 to 10.9 by axis.", "VASP then ran DD-RSH-CAM on six of the defect's structures and on the perfect cell, with the atoms held. Those are the states that were stable in r²SCAN or might become so, and the hybrid hasn't tested any other charge. The valence-band top is the perfect cell's highest level, moved by r²SCAN's step from its k-point to the true top, and the gap of 4.5 eV is DD-RSH-CAM's by our DFT code. DD-RSH-CAM's share of exact exchange falls from 100% at short range to 21% at long range, which is the inverse of the crystal's electronic permittivity, and is half way between at 0.4 Å.", "As the Fermi level rises through the gap, the defect's charge seems to go from +3 to +1, then −1, then −2, then −3. (+3/+1) lies 1.16 eV above the valence-band top and 3.33 eV below the conduction-band bottom. It takes more than one electron at once (negative U), and there the charge +2 lies 0.60 eV higher. (+1/−1) isn't settled: at a charge of 0, the search for a trapped hole found only one that has at most a quarter of its orbital on any one atom, and whose depth this method can't give. Such a carrier can still be a small polaron that one atom shares with its neighbours. By r²SCAN or r²SCAN+rVV10, with the self-interaction taken out, most that we examined had over two thirds of their orbital on seven atoms. Whatever that state's energy, the charges +1 and −1 cross 1.91 eV above the valence-band top and 2.58 eV below the conduction-band bottom, so the acceptor level is at least that deep. The charge of +1 may not be stable at all, since the state at a charge of 0 may lie lower. (−1/−2) lies 4.06 eV above the valence-band top and 0.43 eV below the conduction-band bottom. (−2/−3) lies 4.49 eV above the valence-band top and 0.00 eV below the conduction-band bottom.", "At a charge of +3, it has 3 S at 1.82 to 1.89 Å. At a charge of +1, it has 1 B at 1.64 Å and 3 S at 1.86 to 1.99 Å. At a charge of −1, it has 2 B at 1.69 Å and 1 S at 1.76 Å, and one S atom has moved 1.1 Å away from it. At a charge of −2, with one unpaired electron and 50% of the atoms' spin on one B, it has 2 B at 1.67 Å and 1 S at 1.82 Å, and one S atom has moved 1.2 Å away from it. At a charge of −3, it has 2 B at 1.60 to 1.70 Å and 1 S at 1.85 Å, and one S atom has moved 1.3 Å away from it.", "That near the conduction-band bottom, and at so high a charge, (−2/−3) may not lie in the gap at all, given the error of the correction for the cell's size.", "In the study in r²SCAN, the last electron at a charge of −2 and −3 is bound hardly more deeply, if at all, than one that traps itself in the perfect crystal, which gains 0.72 eV with its self-interaction avoided. So it may belong or pass to the host, and those charges may not be stable.", "The search started with this B in the crystal's open spaces, in a bond, and sharing a site with an atom of each element, though the outermost charges may have begun only in the open spaces. Where that left a charge with several likely forms, r²SCAN relaxed each, and chose among them. A lower form that none of the starts leads to isn't ruled out."]}, "run_times": {"this_property": ["Our DFT code, r²SCAN DFPT permittivity and Born charges with their ground state (28 atoms, 20 k-points, 80-point k-mesh for the density and further k-points of its own for the field's response): 1.7 min on 16 vCPUs (AMD EPYC).", "Our DFT code, RPA@r²SCAN dielectric matrix at one q-point with its ground state (28 atoms, 3 k-points, 2,219 empty bands, 100 eV screening cutoff): 81 s on 16 vCPUs (AMD EPYC).", "Our DFT code, DD-RSH-CAM single point (28 atoms, 12 k-points): 77 s on 16 vCPUs (Intel Xeon 6975P-C).", "Our DFT code, DD-RSH-CAM's screened stand-in single point with band energies (28 atoms, 12 k-points, bands at 1 k-point): 2.4 min on 16 vCPUs (AMD EPYC).", "Our DFT code, r²SCAN single point (28 atoms, 20 k-points): 17 s on 4 vCPUs (AMD EPYC).", "Our DFT code, HSE06 single point with band energies (28 atoms, 12 k-points, bands at 1 k-point): 1.8 min on 16 vCPUs (AMD EPYC).", "Our DFT code, r²SCAN single point with band energies (28 atoms, 40 k-points, bands at 4 k-points): 12 s on 16 vCPUs (AMD EPYC).", "Our DFT code, r²SCAN DFPT Γ-point phonons, permittivity and Born charges with their ground state (28 atoms, 20 k-points, 80-point k-mesh for the density and further k-points of its own for the field's response): 2.5 min on 16 vCPUs (AMD EPYC).", "pydefect, finite-size charge corrections, 65 runs: 2 to 6 s each on 4 vCPUs, summing to 3.8 min.", "Its runs, timed or not, include those on the perfect crystal, and the semilocal search for the defect's structures."]}}